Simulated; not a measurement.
{"formula": "LiLaEuSe3", "space_group": "C2/m", "property": "magnetic ground state among collinear orders", "method": {"name": "r²SCAN+rVV10", "program": "dft", "known_error": "On compounds whose moments are Eu's in our tests, it told rightly whether a magnet has a net moment or is an antiferromagnet in 40 of 65, gave a net moment to 25 of the 51 antiferromagnets, and gave moments to all 6 that have no magnetic order. Its competing phases and elements may have used any of our builds. Put on one zero, their energies agreed within 0.13 meV per atom in nine of ten, but about one magnetic run in fifty ended in another state."}, "notes": ["The moments are spins alone, and a site's is that within a sphere whose radius is about 0.4 of its atom's shortest bond.", "r²SCAN can make the volume of a compound of divalent Eu 5% too small."], "caution": "Some of these results are doubtful; see the notes after them.", "values": {"magnetic_order": "antiferromagnetic", "kind_of_order_is_decided_in_this_method": false, "net_moment_μB_per_formula_unit": 0.0, "site_moments_μB": {"Eu": [6.83, -6.83]}, "list_of_orders": [{"order": "the ground state's order (spins opposed in all of the Eu–Eu pairs at 4.61 Å, none at 5.19 Å, all at 6.22 Å and all at 7.93 Å)", "energy_meV_per_magnetic_atom": -1.3}, {"order": "spins opposed in none of the Eu–Eu pairs at 4.61 Å, none at 5.19 Å, none at 6.22 Å and all at 7.93 Å", "energy_meV_per_magnetic_atom": -1.1}, {"order": "spins opposed in none of the Eu–Eu pairs at 4.61 Å, all at 5.19 Å, none at 6.22 Å and all at 7.93 Å", "energy_meV_per_magnetic_atom": -1.1}, {"order": "spins opposed in all of the Eu–Eu pairs at 4.61 Å, all at 5.19 Å, all at 6.22 Å and none at 7.93 Å", "energy_meV_per_magnetic_atom": -0.9}, {"order": "parallel spins", "energy_meV_per_magnetic_atom": 0}]}, "structure": {"cell": {"a": 18.145, "b": 4.18, "c": 8.647, "beta": 104.31}, "sites": [["Li", "4i", -0.0043, 0, 0.6975], ["La", "4i", 0.3328, 0, 0.4001], ["Eu", "4i", 0.369, 0, 0.9322], ["Se", "2a", 0, 0, 0], ["Se", "2d", 0, 0.5, 0.5], ["Se", "4i", 0.1634, 0, 0.3466], ["Se", "4i", 0.1775, 0, 0.8432]], "relaxed_in": "r²SCAN+rVV10", "starting_structure": "a calculated one from the Open Quantum Materials Database"}, "ground_state": {"method": "r²SCAN+rVV10", "program": "dft", "energy_above_hull_meV_per_atom": 57}, "notes_on_the_results": {"notes": ["By their coarse meshes of k-points, the list's energies can be several meV off.", "The magnetic order is undecided, since the lowest states are too close to rank with confidence. One of them has a net moment of 7.0 μB per formula unit, and the values are for another. Spins are parallel out to 4.18 Å, and opposed in all of the Eu–Eu pairs at 4.61 Å and in none at 5.19 Å. The pairs that Se bridges at over 140° are Eu–Se–Eu at 6.22 Å (180°), all opposed.", "This is the lowest state found from ten collinear starts. The list's distances and energies, per Eu, are from rougher runs with fewer k-points, on the structure relaxed from parallel spins. With the full k-points, and relaxed only where that promised a gain, this state lies 1.4 meV per Eu below parallel spins. Relaxing this order promised next to no gain, so its structure is the one to which the parallel start relaxed. The list leaves out further states, from −0.8 up.", "r²SCAN puts europium's filled 4f states too high, which often closes a gap. In that functional the crystal's electrons nearly fill whole bands, so the real one may well be a semiconductor.", "r²SCAN+rVV10 can choose the wrong magnetic order in a metal."]}}